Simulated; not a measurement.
{"formula": "Nd3AlS6", "space_group": "Cmc2_1", "property": "effective masses", "method": {"name": "r²SCAN+rVV10 without spin–orbit coupling or phonons, as the bare bands' conductivity masses, averaged over each edge's carriers at 300 K", "program": "Our DFT code and BoltzTraP2 26.3.1", "known_error": "We have no test with 4f electrons in the core, and in our tests against HSE06 with spin–orbit coupling, r²SCAN's mean masses were 8% off for the electrons of 12 semiconductors and 13% off for the holes of nine, which were mostly too light."}, "notes": ["A carrier's mass is the harmonic mean over directions.", "The distance to the next band is the least at one k-point, among the states within 0.1 eV of the edge.", "Real 4f levels, which are left out, can lie within the gap, and then take the place of a band edge.", "Coordinates of k are in the reciprocal axes of the conventional cell.", "The remaining notes are on the crystal's structure and ground state.", "Nd is calculated as trivalent, with its 4f electrons held in the core, so their moment and levels are left out. Its PAW file is pslibrary's, regenerated with an added f projector that was set by agreement with VASP.", "The gap in r²SCAN+rVV10 is usually too narrow, but the 4f levels that are left out, above all Pr's and Tb's, can really lie inside a wide gap, and make the real one narrower still."], "values": {"electron_mass_mₑ": 0.78, "electron_masses_by_direction_mₑ": {"along a": 0.35, "along b": 1.6, "along c": 2.9}, "electron_density_of_states_mass_mₑ": 1.2, "effective_density_of_conduction_states_at_300_K_per_cm3": 3.4e+19, "conduction_bottom_at": "zone-boundary point k = (0, 1, 0)", "distance_to_the_next_conduction_band_eV": 0.68, "hole_mass_mₑ": 1.5, "hole_masses_by_direction_mₑ": {"along c": 0.6, "along a": 5.8, "along b": 7.1}, "hole_density_of_states_mass_mₑ": 2.4, "effective_density_of_valence_states_at_300_K_per_cm3": 9.1e+19, "valence_top_at": "zone-boundary point k = (0, 1, 0)", "distance_to_the_next_valence_band_eV": 0.01}, "structure": {"cell": {"a": 10.975, "b": 13.577, "c": 6.605}, "sites": [["Nd", "4a", 0, 0.1013, 0], ["Nd", "8b", 0.1841, 0.3995, 0.0857], ["Al", "4a", 0, 0.3014, 0.6258], ["S", "4a", 0, 0.282, 0.2877], ["S", "4a", 0, 0.4573, 0.7585], ["S", "8b", 0.1617, 0.2375, 0.7894], ["S", "8b", 0.1617, 0.0273, 0.293]], "relaxed_in": "r²SCAN+rVV10", "starting_structure": "a calculated one from the Alexandria database"}, "ground_state": {"method": "r²SCAN+rVV10", "program": "our DFT code", "energy_above_hull_meV_per_atom": 16, "magnetic_order_without_4f_moments": "none"}, "run_times": {"this_property": ["Our DFT code, r²SCAN+rVV10 single point with band energies, 6 runs (20 atoms, 24 k-points): from 16 s (bands at 27 k-points) to 67 s (bands at 320 k-points) on 16 vCPUs (Intel Xeon), summing to 4.6 min.", "BoltzTraP2, band interpolation and Boltzmann transport (20 atoms, 7 bands, 599 irreducible k-points): 9 s on 4 vCPUs (AMD EPYC).", "Together these used 75 vCPU-minutes."]}}